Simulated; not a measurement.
{"formula": "CrTh3N6", "space_group": "Cmc2_1", "property": "spin–orbit splittings at the band edges", "method": {"name": "r²SCAN with spin–orbit coupling", "program": "dft", "known_error": "In our tests on 11 semiconductors with no atom heavier than tellurium, r²SCAN's split-off energies were typically 5% under the measured ones (in Carrier and Wei, arXiv:cond-mat/0403409), while its gaps are usually too narrow, and its spin splittings have had only one test against measurement (Sakano et al., arXiv:1205.3005)."}, "notes": ["The bands, and so the gap, were made self-consistent with spin–orbit coupling, with no atom moved.", "Coordinates of k are in the reciprocal axes of the conventional cell.", "The remaining notes are on the crystal's structure and ground state.", "The gap in r²SCAN is typically 20 to 30% too narrow, by our tests."], "values": {"r²SCAN_gap_without_the_coupling_eV": 1.82, "r²SCAN_gap_with_the_coupling_eV": 1.77, "valence_top_at": "near k = (0.67, 0, 0)", "conduction_bottom_at": "near k = (0.33, 0.01, 0.32)", "valence_spin_splitting_meV": 41, "conduction_spin_splitting_meV": 12}, "structure": {"cell": {"a": 9.318, "b": 11.832, "c": 5.622}, "sites": [["Cr", "4a", 0, 0.1943, 0], ["Th", "4a", 0, 0.3962, 0.422], ["Th", "8b", 0.1996, 0.1061, 0.4465], ["N", "4a", 0, 0.0578, 0.1104], ["N", "4a", 0, 0.2077, 0.689], ["N", "8b", 0.1449, 0.2563, 0.1438], ["N", "8b", 0.1594, 0.4929, 0.6889]], "relaxed_in": "r²SCAN", "starting_structure": "a calculated one from the Alexandria database"}, "ground_state": {"method": "r²SCAN", "program": "dft", "energy_above_hull_meV_per_atom": 0, "magnetic_order": "none"}, "notes_on_the_results": {"notes": ["Without the coupling, neither edge is a threefold level that lies clear of the other bands, so no split-off energy is given.", "Spins at the valence edge: the band's two branches lie 41 meV apart, with their spins along [0 1 0]. The edge is a valley away from the k-points at which time reversal makes them meet, so it has no linear coefficient. Of such points the band comes nearest to the edge at the zone-boundary point k = (0, 1, 0), 24 meV lower, near which its branches part by 2αk, with α of 0.13 eV Å along [1 0 0] and next to nothing across it.", "Spins at the conduction edge: the band's two branches lie 12 meV apart, with their spins along [0 1 0]. The edge is a valley away from the k-points at which time reversal makes them meet, so it has no linear coefficient. Of such points the band comes nearest to the edge at Γ, 6.1 meV higher, near which its branches part by 2αk, with α of 0.08 eV Å along [0 1 0], 0.07 along [1 0 0], and next to nothing at right angles to both."]}, "run_times": {"this_property": ["r²SCAN+SOC single point with band energies (20 atoms, 32 k-points, with a search for the band edges over many further k-points): 2.0 min on 16 vCPUs (Intel Xeon)."]}}